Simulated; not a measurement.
{"formula": "Mn2Pt9Al", "space_group": "P4/mmm", "property": "relaxed structure and formation energy", "method": {"name": "r²SCAN", "program": "our DFT code", "known_error": "On magnetic metals in our tests, it missed measured formation enthalpies by 0.08 eV per atom and volumes by 2% on average. Its competing phases and elements may have used any of our builds. Put on one zero, their energies agreed within 0.13 meV per atom in nine of ten, but about one magnetic run in fifty ended in another state."}, "notes": ["The values with spin–orbit coupling rest on a further run, with no atom moved and the spins started along c. All the others leave it out. In our tests on six compounds, our DFT code and VASP differed by 0.01 eV per atom on average in the coupling's effect on the formation energy.", "The hull is built from a list of measured and predicted phases of these elements, in the same method. Most of those were relaxed by a learned potential and then loosely by DFT, which in a few left the potential's cell as it was.", "In our tests the cohesive energies of 22 transition metals missed by 0.4 eV per atom on average, and a compound carries its elements' errors in proportion.", "The states at the Fermi level are averaged over about 0.1 eV.", "A label such as Pt1 counts that element's sites, in the structure's order.", "The formation energy is relative to antiferromagnetic δ-Mn (lower in r²SCAN than its usual form), fcc Pt and fcc Al.", "Our list of phases has no other structure of this formula, so none was compared.", "r²SCAN can give a metal moments that are too large, or that the real one lacks, and can choose the wrong order."], "values": {"formation_energy_eV_per_atom": -0.58, "energy_above_hull_meV_per_atom": 8, "cohesive_energy_eV_per_atom": 5.68, "band_gap_eV": 0.0, "states_at_fermi_level_per_eV_per_atom": 0.75, "unenhanced_sommerfeld_coefficient_mJ_per_K2_per_mol_of_atoms": 1.77, "density_g_per_cm3": 17.62, "volume_Å3_per_atom": 14.87, "magnetic_order": "ferromagnetic", "kind_of_order_is_decided_in_this_method": true, "net_moment_μB_per_formula_unit": 9.08, "formation_energy_with_spin_orbit_eV_per_atom": -0.556, "band_gap_with_spin_orbit_eV": 0.0, "states_at_fermi_level_with_spin_orbit_per_eV_per_atom": 0.71, "dimensions_of_bonding": 3, "is_polar": false, "nearest_neighbours_Å": {"Pt–Al": 2.74, "Pt–Pt": 2.74, "Mn–Pt": 2.76}, "neighbours": {"Mn": "12 Pt (8 at 2.76 and 4 at 2.77 Å) [cuboctahedron]", "Pt1": "8 Pt at 2.74 Å and 4 Al at 2.76 Å [cuboctahedron]", "Pt2": "4 Mn at 2.76 Å and 8 Pt (4 at 2.76 and 4 at 2.77 Å) [cuboctahedron]", "Pt3": "4 Mn at 2.76 Å and 8 Pt (4 at 2.76 and 4 at 2.77 Å) [cuboctahedron]", "Pt4": "8 Pt (2 at 2.74 and 6 at 2.76 Å), 2 Al at 2.74 Å and 2 Mn at 2.77 Å [cuboctahedron]", "Al": "12 Pt (8 at 2.74 and 4 at 2.76 Å) [cuboctahedron]"}, "shortest_distances_of_other_pairs_Å": {"Mn–Al": 3.89, "Mn–Mn": 3.9, "Al–Al": 3.91}, "lowest_mixture_of_other_formulas": [{"formula": "MnPt3", "space_group": "Pm-3m", "share_of_atoms": 0.667, "formation_energy_eV_per_atom": -0.515, "structure_is_from": "the Materials Project"}, {"formula": "Pt3Al", "space_group": "P4/mbm", "share_of_atoms": 0.333, "formation_energy_eV_per_atom": -0.736, "structure_is_from": "the Materials Project"}], "energy_above_that_mixture_meV_per_atom": 8}, "structure": {"cell": {"a": 3.908, "c": 11.678}, "sites": [["Mn", "2g", 0, 0, 0.333], ["Pt", "1c", 0.5, 0.5, 0], ["Pt", "2e", 0, 0.5, 0.5], ["Pt", "2h", 0.5, 0.5, 0.3319], ["Pt", "4i", 0, 0.5, 0.1644], ["Al", "1a", 0, 0, 0]], "relaxed_in": "r²SCAN", "before_relaxation": {"source": "a guess, made by putting other elements into a known structure and scaling its cell", "space_group": "P4/mmm", "cell": {"a": 3.909, "c": 11.739}, "sites": [["Mn", "2g", 0, 0, 0.3374], ["Pt", "1c", 0.5, 0.5, 0], ["Pt", "2e", 0, 0.5, 0.5], ["Pt", "2h", 0.5, 0.5, 0.3393], ["Pt", "4i", 0, 0.5, 0.1783], ["Al", "1a", 0, 0, 0]]}}, "notes_on_the_results": {"notes": ["DFT reaches this structure both by itself and after a learned potential has taken the relaxation's first steps. No distortion of lower symmetry was looked for, except any that an order of spins or orbitals brings, so the crystal may be unstable against one."]}, "run_times": {"relaxation_and_ground_state": ["The learned potential PET-OMat, first guess at the structure, which DFT may not use (12 atoms): 11 s on 4 vCPUs (AMD EPYC).", "Our DFT code, r²SCAN single point, 7 runs (12 atoms, spin-polarised): from 10 s (50 k-points) to 29 s (256 k-points, light settings) on 4 vCPUs, summing to 2.0 min.", "Our DFT code, r²SCAN single point, 14 runs (spin-polarised): from 12 s (24 atoms, 100 k-points, light settings) to 58 s (48 atoms, 64 k-points, light settings) on 16 vCPUs, summing to 4.7 min.", "Our DFT code, r²SCAN relaxation, 2 runs (12 atoms, spin-polarised): 7 s (100 k-points, 5 steps) and 15 s (200 k-points, 4 steps) on 16 vCPUs.", "Our DFT code, r²SCAN single point with band energies (12 atoms, 648 k-points, bands at 126 k-points, spin-polarised): 32 s on 16 vCPUs (AMD EPYC).", "Our DFT code, r²SCAN single point with density of states (12 atoms, 128 k-points, 1,024-point k-mesh for the density of states, spin-polarised): 23 s on 16 vCPUs (AMD EPYC).", "Our DFT code, r²SCAN+SOC single point with density of states (12 atoms, 128 k-points, 1,024-point k-mesh for the density of states): 44 s on 16 vCPUs (AMD EPYC).", "Together these used 1.9 vCPU-hours."]}}